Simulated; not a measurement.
{"formula": "SrLaTe2", "space_group": "P-3m1", "property": "optical response and colour of a metal", "method": {"name": "r²SCAN+rVV10", "program": "dft", "known_error": "In our tests on 21 metals, its reflectance near 633 nm missed the measured one by 4 percentage points in the median, but by 19 to 28 in copper, TiN and AuAl₂, and in an earlier test by 38 in VN."}, "notes": ["The spectrum is that of independent particles, without local fields or spin–orbit coupling. The free electrons' damping isn't calculated, but taken as 0.1 eV. The transitions between bands are smeared by 0.1 eV, and their lifetimes, which would smooth peaks and dips, are left out.", "A reflectance is a flat surface's at normal incidence, and the colour is that of its mirror reflection in daylight. They and ε are means over polarisations. The film is free-standing and has that mean ε, and the sunlight is AM1.5G. The sphere is far smaller than the wavelength, and a value for a range is a mean over photon energy.", "r²SCAN+rVV10 misplaces the f levels of La, so the transitions from or to them are unreliable.", "The lowest plasmon is taken as the first energy at which ε₁ rises through zero with an ε₂ under 2, or under 5 if that zero is sharp. The strongest peak of energy loss can lie far higher."], "caution": "Some of these results are doubtful; see the notes after them.", "structure": {"cell": {"a": 4.633, "c": 22.724}, "sites": [["Sr", "1a", 0, 0, 0], ["Sr", "2d", "1/3", "2/3", 0.1709], ["La", "1b", 0, 0, 0.5], ["La", "2d", "1/3", "2/3", 0.6586], ["Te", "2c", 0, 0, 0.2568], ["Te", "2d", "1/3", "2/3", 0.4197], ["Te", "2d", "1/3", "2/3", 0.9142]], "relaxed_in": "r²SCAN+rVV10", "starting_structure": "a calculated one from the Alexandria database"}, "values": {"unscreened_plasma_energy_of_free_electrons_eV": 2.62, "least_unscreened_plasma_energy_over_polarisations_eV": 0.45, "polarisation_of_plasmon_and_onset": "across c", "lowest_plasmon_eV": 1.36, "interband_onset_eV": null, "width_of_clear_window_above_plasmon_eV": 0.0, "reflectance_percent": {"450 nm": 18, "550 nm": 12, "633 nm": 14, "650 nm": 14}, "permittivity_at_633_nm": {"ε1": 3.1, "ε2": 2.5}, "interband_ε2": {"0.5 eV": 18, "0.75 eV": 31, "1 eV": 2.7, "1.25 eV": 1.4, "1.5 eV": 1.6, "2 eV": 2.4, "3 eV": 1.7, "5 eV": 9.1}, "colour_CIELAB": {"L*": 43, "a*": 6, "b*": -11, "C*": 13}, "sunlight_absorbed_by_an_opaque_piece_percent": 67, "daylight_through_a_10_nm_film_percent": 81, "width_of_hyperbolic_range_eV": 0.26, "absorption_of_a_small_sphere_in_water_um2_per_um3": {"400 to 700 nm": 6.6, "700 to 1350 nm": 21}, "mean_interband_ε2_from_800_to_2500_nm": 12}, "ground_state": {"method": "r²SCAN+rVV10", "program": "dft", "energy_above_hull_meV_per_atom": 12, "magnetic_order": "none"}, "notes_on_the_results": {"notes": ["The free electrons' plasma energy is 2.62 eV (3.2 across c and 0.4 along c). The plasmon is given for light polarised across c, where the crystal conducts best. With the transitions between bands, the lowest plasmon lies at 1.36 eV, where that polarisation's ε₁ rises through zero and ε₂, with the free electrons' part, is 1.7. By axis, the lowest plasmons are: 1.36 eV across c and 1.47 eV along c.", "Up to 8 eV, the mean ε₂ of the transitions between bands has local peaks of 37 at 0.7 eV, 2.4 at 1.9 eV and 9.2 at 5.0 eV. For light polarised across c, the ε₂ of the transitions between bands is already over 1 at 0.3 eV, the lowest energy that is looked at, so no onset is given. It is over 1 at the plasmon, so no clear window, in which it would stay under 1, opens there.", "At 633 nm, depending on the polarisation, it reflects 11% across c and 19% along c, a contrast of 7 points by the unrounded values.", "Between 0.5 and 5 eV, a small sphere of it in water absorbs with its most prominent peak at 1.16 eV, where its cross-section for each volume is 53 μm² per μm³ and ε is −3.4 + 1.7i for the polarisation that absorbs most. The sphere's plasmon needs ε₁ near −3.5 and a small ε₂.", "From 0.3 eV, the lowest energy that is looked at, to 0.56 eV the crystal is hyperbolic: ε₁ is negative for one polarisation and positive for another, and in both larger in size than ε₂. The loss matters least at 0.40 eV, where ε is −56 + 25i across c and 55 + 6.6i along c. Its upper end is set by the positive ε₁, and just beyond it ε is 60 + 65i along c.", "Along the direction that has next to no free electrons, ε₁ is negative near 1.0 eV, just above a strong transition between bands. Local fields would move that resonance up, and its lifetime, which the smearing here gives no far tail, would weaken it. So a contrast, a colour or a hyperbolic range that rests on it is unreliable."]}, "run_times": {"this_property": ["r²SCAN+rVV10 single point with independent-particle optics (12 atoms, 225 k-points, 243 bands, k·p interpolation between the k-points): 73 s on 16 vCPUs (AMD EPYC)."]}}